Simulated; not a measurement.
{"formula": "Li3IrH6", "space_group": "Pnma", "property": "spin–orbit splittings at the band edges", "method": {"name": "r²SCAN with spin–orbit coupling", "program": "dft", "known_error": "In our tests on 11 semiconductors with no atom heavier than tellurium, r²SCAN's split-off energies were typically 5% under the measured ones (in Carrier and Wei, arXiv:cond-mat/0403409), while its gaps are usually too narrow, and its spin splittings have had only one test against measurement (Sakano et al., arXiv:1205.3005)."}, "notes": ["The bands, and so the gap, were made self-consistent with spin–orbit coupling, with no atom moved.", "The crystal has an inversion, which with time reversal keeps every level twofold, so no band's spins are split.", "Coordinates of k are in the reciprocal axes of the conventional cell.", "The remaining notes are on the crystal's structure and ground state.", "The gap in r²SCAN is typically 20 to 30% too narrow, by our tests.", "With spin–orbit coupling a gap in r²SCAN is usually too narrow, so it needn't be nearer the real one than the gap without."], "caution": "Some of these results are doubtful; see the notes after them.", "structure": {"cell": {"a": 8.464, "b": 4.742, "c": 8.501}, "sites": [["Li", "4c", 0.0401, 0.25, 0.1323], ["Li", "4c", 0.2292, 0.25, 0.7435], ["Li", "4c", 0.3977, 0.25, 0.0227], ["Ir", "4c", 0.2245, 0.25, 0.3971], ["H", "4c", 0.115, 0.25, 0.5585], ["H", "4c", 0.3294, 0.25, 0.2346], ["H", "8d", 0.1037, 0.0071, 0.3241], ["H", "8d", 0.1559, 0.5033, 0.9688]], "relaxed_in": "r²SCAN", "starting_structure": "a calculated one from the Materials Project"}, "values": {"r²SCAN_gap_without_the_coupling_eV": 3.52, "r²SCAN_gap_with_the_coupling_eV": 3.32, "valence_top_at": "near k = (0.17, 0.33, 0.33)", "conduction_bottom_at": "near k = (0, 0.42, 0)", "valence_spin_splitting_meV": 0, "valence_spin_splitting_coefficient_α_eV_Å": 0, "conduction_spin_splitting_meV": 0, "conduction_spin_splitting_coefficient_α_eV_Å": 0}, "ground_state": {"method": "r²SCAN", "program": "dft", "energy_above_hull_meV_per_atom": 0, "magnetic_order": "none"}, "notes_on_the_results": {"notes": ["Without the coupling, the valence edge at Γ has three levels within 116 meV. With it, the second pair of levels there lies 76 meV lower than the first, and the third 170 meV lower. The closest fit to one threefold level has a split-off energy of 107 meV. That doesn't count as a value, since without the coupling another level lies only 113 meV beyond them, and may be among those pairs.", "Without the coupling, the conduction edge isn't a threefold level that lies clear of the other bands, so it gets no split-off energy."]}, "run_times": {"this_property": ["r²SCAN+SOC single point with band energies (40 atoms, 24 k-points, with a search for the band edges over many further k-points): 15 s on 16 vCPUs (AMD EPYC)."]}}